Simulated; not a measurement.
{"formula": "Ca2Au3Ga", "space_group": "Pmm2", "property": "Mössbauer parameters", "of": {"nucleus": "197Au"}, "method": {"name": "r²SCAN", "program": "dft", "known_error": "Those of linear gold(I) were 11 to 38% too small, and those of square-planar gold(III) up to 1.9 mm/s off, most of all where the measured one is near zero."}, "notes": ["Spin–orbit coupling is left out, which can move the gradients at and beside Au. In our tests it moved some heavy elements' by next to nothing, and Bi's in Bi₂Se₃ by over half.", "The line was fitted to shifts from −1.47 to +2.45 mm/s, so one outside that range may be further off."], "caution": "The crystal's structure or ground state is in some doubt; see the notes after the results.", "values": {"sites": {"Au1": {"isomer_shift_mm_per_s": null, "quadrupole_splitting_mm_per_s": 3.32, "Vzz_1e21_V_per_m2": 31.3, "asymmetry": 0.08, "Vzz_axis": "along a"}, "Au2": {"isomer_shift_mm_per_s": null, "quadrupole_splitting_mm_per_s": 3.54, "Vzz_1e21_V_per_m2": 31.9, "asymmetry": 0.54, "Vzz_axis": "along a"}, "Au3": {"isomer_shift_mm_per_s": null, "quadrupole_splitting_mm_per_s": 3.55, "Vzz_1e21_V_per_m2": 30.4, "asymmetry": 0.79, "Vzz_axis": "along a"}}}, "structure": {"cell": {"a": 3.658, "b": 4.564, "c": 8.003}, "sites": [["Ca", "1a", 0, 0, 0], ["Ca", "1b", 0, 0.5, 0.4739], ["Au", "1c", 0.5, 0, 0.3277], ["Au", "1c", 0.5, 0, 0.6737], ["Au", "1d", 0.5, 0.5, 0.1304], ["Ga", "1d", 0.5, 0.5, 0.8107]], "relaxed_in": "r²SCAN", "starting_structure": "a calculated one from the Alexandria database"}, "ground_state": {"method": "r²SCAN", "program": "dft", "energy_above_hull_meV_per_atom": 17, "magnetic_order": "none"}, "notes_on_the_results": {"notes": ["The parameters are for atoms at rest. Velocities are for the γ ray of 77.3 keV. The splitting has the sign of eQVzz, for the ground level's tabulated quadrupole moment Q of +547 mb (Stone, IAEA, INDC(NDS)-0833, 2021). A site's number counts its element's sites in the structure's order.", "At Au1 the isomer shift comes out as +4.98 mm/s.", "At Au2 the isomer shift comes out as +4.78 mm/s.", "At Au3 the isomer shift comes out as +5.27 mm/s.", "By Löwdin's projections in the DFT code, Au1's d orbitals hold 9.73 electrons, and dxy + dx²−y² − (dxz + dyz)/2 − dz² is −0.03, with z along the axis of Vzz; Au2's d orbitals hold 9.66 electrons, and dxy + dx²−y² − (dxz + dyz)/2 − dz² is −0.08, with z along the axis of Vzz; Au3's d orbitals hold 9.68 electrons, and dxy + dx²−y² − (dxz + dyz)/2 − dz² is −0.05, with z along the axis of Vzz. These counts move charge from anions to cations, so they compare only between sites with like neighbours, and to about 0.03 electron. A positive imbalance makes Vzz more positive, but uneven p orbitals, which aren't counted, often outweigh it.", "The isomer shift is against a source in Pt, from the density at the nucleus by a straight line that is fitted to the measured shifts of 12 sites. It misses those by nearly a fifth of their range, so the shift isn't given as a value.", "The remaining notes are on the crystal's structure and ground state.", "Another structure of this formula, one built by analogy with a form of Ca₂Au₃Zn, in space group Cm, lies 15 meV per atom below the crystal."]}, "run_times": {"this_property": ["r²SCAN single point with electric field gradients (6 atoms, 2,912 k-points): 1.8 min on 4 vCPUs (Intel Xeon).", "r²SCAN single point with electric field gradients on a coarser k-mesh as a check (6 atoms, 1,404 k-points): 82 s on 4 vCPUs (Intel Xeon).", "r²SCAN single point (6 atoms, 660 k-points): 39 s on 4 vCPUs (AMD EPYC).", "Together these used 15 vCPU-minutes."]}}